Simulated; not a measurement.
{"formula": "YBiO4", "space_group": "P2_1/c", "property": "Bader charges", "method": {"name": "r²SCAN, with Bader's analysis of the density", "program": "our DFT code", "known_error": "In our tests on over 100 crystals, our DFT code's and VASP's mean charges of an element differed by 0.01 e in the median, and by about 0.3 e at most, in perchlorates, where our DFT code's match a calculation with all the electrons."}, "notes": ["Sites are numbered by element in the order of the structure's list, and are given only where an element's atoms differ by 0.05 e or more.", "A Bader charge is not an oxidation state: in a salt it's usually smaller, and in an alloy it also counts how the atoms share the space.", "Our own script averages the atoms' charges, and gives any maximum of the density on a bond between two like atoms of a non-metal or metalloid to those atoms.", "The values leave out spin–orbit coupling.", "The remaining notes are on the crystal's structure and ground state.", "The gap in r²SCAN is typically 20 to 30% too narrow, by our tests."], "structure": {"cell": {"a": 7.716, "b": 5.446, "c": 7.712, "beta": 96.36}, "sites": [["Y", "4e", 0.1343, 0.2315, 0.3858], ["Bi", "4e", 0.3389, 0.7275, 0.1795], ["O", "4e", 0.1085, 0.5074, 0.1663], ["O", "4e", 0.1623, 0.0037, 0.112], ["O", "4e", 0.3296, 0.5941, 0.9249], ["O", "4e", 0.419, 0.0986, 0.8215]], "relaxed_in": "r²SCAN", "starting_structure": "a calculated one from the Alexandria database"}, "values": {"mean_charges_e": {"Y": 2.29, "Bi": 2.63, "O": -1.23}, "charges_of_unlike_sites_e": {"O1": -1.31, "O2": -1.27, "O3": -1.19, "O4": -1.14}, "mean_basin_volumes_Å3": {"Y": 12.4, "Bi": 12.8, "O": 13.8}}, "ground_state": {"method": "r²SCAN", "program": "our DFT code", "energy_above_hull_meV_per_atom": 0, "magnetic_order": "none"}, "run_times": {"this_property": ["Our DFT code, r²SCAN single point with Bader charges (24 atoms, 120 k-points): 17 s on 16 vCPUs (AMD EPYC)."]}}